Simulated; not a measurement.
{"formula": "La4Rh7Ga6", "space_group": "Im-3m", "property": "orbital make-up of the electronic states", "method": {"name": "r²SCAN, with Löwdin's projections of the states", "program": "our DFT code", "known_error": "In our tests on 61 crystals, our DFT code and VASP agreed within 0.05 eV on a centre and 1 point on a share nine times in ten, but another choice of orbitals often changes a share by 10 to 60% of itself, and typically moves a centre by 0.1 eV, or by 0.3 for an early metal's d and 0.7 for a metal's p."}, "notes": ["Our DFT code projects the states on free atoms' orbitals, made orthogonal by Löwdin's method, and our own script averages over energy, so counts and shares are approximate.", "A shell's centre is the mean energy of the middle 80% of its filled states, over all its element's atoms, and its marks are the means around their 10% and 90% points. Its count includes its share of the bonds, so a formally empty shell has one too.", "Energies are from the Fermi level, and states are counted down to −12 eV, or −17 for La 5d, Ga 4s and Ga 4p. A shell may have gaps between its marks, so its centre is a mean and needn't be a level. Weight in a distant band can pull a mark far out, and the centre too.", "Densities of states are of both spins, and are converged to about 5%, except beside narrow peaks and in dips. Those at the Fermi level are averaged over about 0.1 eV, so beside a steep edge they take in its tail.", "The rest of the states lies in shells that aren't named, such as most elements' outer s, or in no orbital, as between the atoms. Most metals' empty p shells aren't projected on, so their neighbours' counts and shares take in part of that weight.", "The d shell of La is wide enough to take in part of the neighbours' states, so its weight in the filled states and at the Fermi level can be too high.", "The f shell of La is empty in the free atom, so its count is mixed in from other states, and its weight in the filled states and at the Fermi level depends much on the projection."], "structure": {"cell": {"a": 8.638}, "sites": [["La", "8c", 0.25, 0.25, 0.25], ["Rh", "2a", 0, 0, 0], ["Rh", "12d", 0.25, 0, 0.5], ["Ga", "12e", 0.3324, 0, 0]], "relaxed_in": "r²SCAN", "starting_structure": "a calculated one from the Alexandria database"}, "values": {"filled_shells": {"La 5d": {"electrons_per_atom": 2.1, "centre_eV": -2.79, "lower_mark_eV": -6.3, "upper_mark_eV": -0.6}, "La 4f": {"electrons_per_atom": 0.2, "centre_eV": -1.77, "lower_mark_eV": -3.7, "upper_mark_eV": -0.4}, "Rh 4d": {"electrons_per_atom": 8.3, "centre_eV": -2.25, "lower_mark_eV": -3.8, "upper_mark_eV": -1.0}, "Ga 4s": {"electrons_per_atom": 1.2, "centre_eV": -6.38, "lower_mark_eV": -8.1, "upper_mark_eV": -2.3}, "Ga 4p": {"electrons_per_atom": 2.0, "centre_eV": -2.51, "lower_mark_eV": -7.9, "upper_mark_eV": -0.3}}, "states_at_the_fermi_level_per_eV_per_atom": 0.5, "mean_states_per_eV_per_atom_in_ranges_from_the_fermi_level": {"−1.5 to 0 eV": 0.85, "−0.3 to 0 eV": 0.56, "0 to 0.3 eV": 0.49, "0 to 1.5 eV": 0.46}, "shares_at_the_fermi_level_percent": {"Ga 4p": 37, "Rh 4d": 30, "La 5d": 18, "La 4f": 2, "Ga 4s": 2, "the rest": 11}, "states_at_the_fermi_level_per_eV_per_atom_of_its_element": {"La 5d": 0.38, "La 4f": 0.051, "Rh 4d": 0.36, "Ga 4s": 0.025, "Ga 4p": 0.53}}, "ground_state": {"method": "r²SCAN", "program": "our DFT code", "energy_above_hull_meV_per_atom": 91, "magnetic_order": "none"}, "notes_on_the_results": {"notes": ["Within 1.5 eV of the Fermi level the density of states, per eV and atom and averaged over about 0.1 eV, is highest (1.72) at −1.35 eV. Within 1.5 eV of the Fermi level it is lowest (0.33) at +1.35 eV."]}, "run_times": {"this_property": ["Our DFT code, r²SCAN single point with density of states (17 atoms, 6×6×6 k-mesh, 11×11×11 k-mesh for the density of states): 45 s on 16 vCPUs (Intel Xeon)."]}}